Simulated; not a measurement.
{"formula": "Y6SbTe3S2", "space_group": "C2/m", "property": "Bader charges", "method": {"name": "r²SCAN+rVV10, with Bader's analysis of the density", "program": "our DFT code", "known_error": "In our tests on over 100 crystals, our DFT code's and VASP's mean charges of an element differed by 0.01 e in the median, and by about 0.3 e at most, in perchlorates, where our DFT code's match a calculation with all the electrons."}, "notes": ["A Bader charge is not an oxidation state: in a salt it's usually smaller, and in an alloy it also counts how the atoms share the space.", "Our own script averages the atoms' charges, and gives any maximum of the density on a bond between two like atoms of a non-metal or metalloid to those atoms.", "Electrons between the atoms, as in an electride, count as an atom's unless the density has a maximum there.", "The values leave out spin–orbit coupling."], "structure": {"cell": {"a": 7.221, "b": 12.477, "c": 7.407, "beta": 109.02}, "sites": [["Y", "4i", 0.284, 0, 0.7888], ["Y", "8j", 0.2503, 0.3235, 0.7838], ["Sb", "2a", 0, 0, 0], ["Te", "2d", 0, 0.5, 0.5], ["Te", "4h", 0, 0.1602, 0.5], ["S", "4g", 0, 0.3319, 0]], "relaxed_in": "r²SCAN+rVV10", "starting_structure": "a calculated one from the Alexandria database"}, "values": {"mean_charges_e": {"Y": 1.66, "Sb": -1.94, "Te": -1.46, "S": -1.83}, "mean_basin_volumes_Å3": {"Y": 16.6, "Sb": 39.1, "Te": 39.8, "S": 28.6}}, "ground_state": {"method": "r²SCAN+rVV10", "program": "our DFT code", "energy_above_hull_meV_per_atom": 53, "magnetic_order": "none"}, "run_times": {"this_property": ["Our DFT code, r²SCAN+rVV10 single point with Bader charges (12 atoms, 288 k-points): 24 s on 16 vCPUs (AMD EPYC)."]}}